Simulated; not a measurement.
{"defect": "a vacancy of N", "place": "4.4 Å inside the electrode from interface 1", "stack": "amorphous Al₂O₃ between TaN(001) electrodes with 4.8 more O per nm²", "series": ["A vacancy of N, in a stack of amorphous Al₂O₃ between TaN(001) electrodes with 4.8 more O per nm², by its depth"], "model": "The clean cell has 327 atoms and an area of 126 Å², with sides of 11.2 and 11.2 Å. It repeats the electrode and the oxide with no vacuum, so it's a shorted capacitor with two interfaces, whose outer planes of metal are 19.5 Å apart. The electrode is 5 atomic planes of stoichiometric rock-salt TaN(001). It has r²SCAN's lattice. The oxide has 6 O atoms beyond its formula for each interface. So thin a glass lies partly in layers along the electrodes. In r²SCAN this glass's bands lie about 0.4 eV higher in its middle than near its faces, which a charged defect feels, and which the given edges average out. The learned potential PET-MAD melted the oxide and cooled it over 19 ps to its bulk's density, with springs that kept the electrode whole and the layers from mixing. r²SCAN took the lowest of 3 such stacks, tried 28 local disturbances on it (none of the last round lowered it by over 0.06 eV), and relaxed its atoms and period. It is one model, and a real interface has many structures. A barrier comes from a straight line through the oxide's inner potentials, extended towards the metal, though in a glass they can bend. ", "method": "Plane-wave PAW DFT, with waves that fade out about a cutoff of 510 eV and end at 561, a shifted 2×2×1 k-mesh and 0.2 eV of Gaussian smearing, extrapolated to none. The meta-GGA r²SCAN relaxed all the atoms. The screened hybrid HSE06, the meta-GGA LAK and the GGA PBEsol are single points on its structures. Each functional's last run had a search for lower electronic states, and a free spin unless a note says otherwise. A hybrid gives the oxide the widest gap of these, and is the least suited to the metal. The learned potential PET-MAD relaxed 16 starts at this site. r²SCAN relaxed 1 of the resulting forms. Before r²SCAN's lowest form was chosen, another learned potential relaxed 64 distortions of the best so far, which gave no new form to try. The lattice is the clean stack's. Every formation energy includes r²SCAN's step to a 4×4×1 mesh, which is +0.05 eV. The oxide's band edges are its bulk's in the same functional, lined up by the potential at its inner atoms. A glass's lie in the tails of its bands. The cell is neutral, so any charge on the defect comes from the electrodes, whose Fermi level sets it. Every value is for this cell's 8.0 × 10¹³ defects per cm², with no correction to a lone defect. Inside the oxide that density favours smaller charges, lowers a positive defect's levels and raises a negative one's. No value has vibrations or temperature.", "known_errors": "Against 10 measured barriers for electrons, in stacks with stoichiometric interfaces, HSE06 was 1.34 eV off on average (42% of their size), mostly too low. That failed our check, as it did no better between like cases than predicting no change. Against 8 measured barriers for electrons, in stacks with oxidised interfaces, HSE06 was 0.80 eV off on average (25% of their size), mostly too low. That failed our check, as it did no better between like cases than predicting no change. A defect's shift of the barrier had the measured sign in 9 of 9 cases in HSE06, as a median over sites, though 7 of those medians were under 0.1 eV. No formation energy or size of a shift was checked. Where this model's barriers differ from a real gate's, a defect inside the oxide can take another charge there, and its energy differs by about its charge times that. In r²SCAN, doubling the cell's area (at one k-point) lowered the formation energies of charged defects inside the oxide by 0.07 to 0.21 eV in HfO₂ (four cases, averaging 3.5% of their mean size) and by 0.4 to 0.5 eV in SiO₂ (three, 23%). It moved two in amorphous Al₂O₃ by −0.1 and +0.7 eV, the second of which had rebuilt the small cell's glass, and two at an interface by up to 0.06 eV. A harder search, from other random starts, agreed within 0.02 eV in 22 of 23 sampled cases, and lowered one O vacancy in a glass by 1.4 eV (23%). Both used only PET-MAD. Further starts from another learned potential lowered 5 of 50 cases by over 0.1 eV, by a median of 0.4 eV (19%) and up to 4.8, and the method says whether this case had those. No search annealed, so a lower form can still be missed, above all in a glass.", "conventions": "A formation energy exchanges atoms with N₂ molecules. Edges and peaks count from the Fermi level, and the near atoms' places from the defect, with z rising through the oxide from interface 1 to 2. The barrier runs from the Fermi level to the oxide's conduction edge. The bands' shift fades towards a far electrode because the two are shorted. The barrier's shift follows that of the bands back to the nearer interface, and a positive one raises the electrode's effective work function.", "the_site_in_the_clean_stack_in_r²SCAN": [{"atom": "N54", "bonds_angstrom": ["Ta 2.13", "Ta 2.17", "Ta 2.18", "Ta 2.22", "Ta 2.24", "Ta 2.25"], "bader_charge": -1.85}], "formation_energy_eV": {"HSE06": -0.08, "LAK": -0.44, "r²SCAN": 0.08, "PBEsol": 0.27}, "shift_of_that_barrier_eV": {"HSE06": 0.12, "LAK": 0.12, "r²SCAN": 0.13, "PBEsol": 0.12}, "agreement_of_the_functionals": {"formation_energy": "opposite signs, with a spread of 0.71 eV, or 326% of its mean size", "shift_of_the_barrier": "the same sign in all, with a spread of 0.01 eV, or 8% of its mean size"}, "relaxed_structure": {"r²SCAN": {"bonds_angstrom": {"Ta57": {"N63": 2.22, "N27": 2.22, "N53": 2.23, "N55": 2.26, "N79": 2.28}, "Ta64": {"N82": 2.22, "N59": 2.23, "N60": 2.26, "N70": 2.29, "N30": 2.31, "Ta74": 2.84, "Ta65": 2.84, "Ta34": 2.85}, "Ta74": {"N70": 2.22, "N62": 2.25, "N63": 2.26, "N40": 2.27, "N92": 2.3, "Ta64": 2.84}, "Ta86": {"N83": 2.18, "N79": 2.23, "N92": 2.23, "N82": 2.23, "N106": 2.32}, "Ta34": {"N31": 2.22, "N30": 2.22, "N40": 2.23, "N27": 2.24, "N2": 2.33, "Ta64": 2.85}, "Ta65": {"N61": 2.21, "N55": 2.24, "N60": 2.28, "N83": 2.3, "N31": 2.31, "Ta64": 2.84}}, "distances_across_the_vacancy_angstrom": {"Ta64–Ta86": {"now": 2.88, "clean": 2.82}, "Ta64–Ta65": {"now": 2.84, "clean": 2.83}, "Ta34–Ta65": {"now": 2.88, "clean": 2.84}, "Ta57–Ta65": {"now": 2.84, "clean": 3.04}, "Ta86–Ta65": {"clean": 3.1}, "Ta64–Ta34": {"now": 2.85, "clean": 3.11}}, "largest_move_of_a_host_atom_angstrom": {"within 5 Å": 0.36, "beyond": 0.22}, "near_atoms_angstrom": {"Ta57": [-0.48, 1.78, 0.01], "Ta74": [1.87, 0.21, 0.0], "Ta86": [-0.13, -0.17, 2.04], "Ta34": [-0.1, -0.18, -2.07], "Ta64": [0.27, -2.14, -0.04], "Ta65": [-2.09, -0.55, -0.01], "N63": [1.63, 2.46, -0.09], "N27": [-0.51, 2.02, -2.2], "N79": [-0.49, 2.02, 2.27], "N92": [2.06, 0.2, 2.29], "N40": [2.09, 0.2, -2.26], "N55": [-2.74, 1.59, 0.02], "N70": [2.55, -1.91, 0.0], "N82": [0.29, -2.36, 2.17], "N83": [-2.26, -0.54, 2.28], "N31": [-2.28, -0.52, -2.31], "N30": [0.31, -2.35, -2.33], "N60": [-1.88, -2.83, 0.01], "N53": [-0.79, 3.99, 0.01], "N62": [4.08, 0.58, -0.11], "N106": [-0.13, -0.16, 4.36], "N61": [-4.27, -0.91, 0.06], "N59": [0.62, -4.34, -0.02], "N2": [-0.11, -0.2, -4.39]}}}, "electrons": {"HSE06": {"bader_charges": {"Ta57": 1.49, "Ta64": 1.39, "Ta74": 1.42, "Ta86": 1.52, "Ta34": 1.44, "Ta65": 1.4}, "their_changes_from_the_clean_stack": {"Ta57": -0.63, "Ta64": -0.42, "Ta74": -0.39, "Ta86": -0.31, "Ta34": -0.42, "Ta65": -0.22}, "spin_on_the_near_atoms_muB": 0.0, "shift_of_the_oxide's_bands_eV_by_distance_from_that_interface": {"4 Å": 0.07, "7 Å": 0.05, "10 Å": 0.01, "13 Å": -0.04, "15 Å": -0.08}}, "LAK": {"bader_charges": {"Ta64": 1.43, "Ta74": 1.47, "Ta86": 1.58, "Ta34": 1.49, "Ta65": 1.45}, "their_changes_from_the_clean_stack": {"Ta57": -0.66, "Ta64": -0.45, "Ta74": -0.41, "Ta86": -0.33, "Ta34": -0.43, "Ta65": -0.24}, "spin_on_the_near_atoms_muB": 0.0, "shift_of_the_oxide's_bands_eV_by_distance_from_that_interface": {"4 Å": 0.07, "7 Å": 0.05, "10 Å": 0.01, "13 Å": -0.03, "15 Å": -0.07}}, "r²SCAN": {"bader_charges": {"Ta57": 1.47, "Ta64": 1.38, "Ta74": 1.41, "Ta86": 1.5, "Ta34": 1.42, "Ta65": 1.39}, "their_changes_from_the_clean_stack": {"Ta57": -0.61, "Ta64": -0.41, "Ta74": -0.39, "Ta86": -0.32, "Ta34": -0.41, "Ta65": -0.23}, "spin_on_the_near_atoms_muB": 0.0, "shift_of_the_oxide's_bands_eV_by_distance_from_that_interface": {"4 Å": 0.08, "7 Å": 0.05, "10 Å": 0.01, "13 Å": -0.03, "15 Å": -0.07}}, "PBEsol": {"bader_charges": {"Ta57": 1.4, "Ta64": 1.31, "Ta74": 1.33, "Ta86": 1.42, "Ta34": 1.34, "Ta65": 1.31}, "their_changes_from_the_clean_stack": {"Ta57": -0.55, "Ta64": -0.39, "Ta74": -0.38, "Ta86": -0.31, "Ta34": -0.39, "Ta65": -0.23}, "spin_on_the_near_atoms_muB": 0.0, "shift_of_the_oxide's_bands_eV_by_distance_from_that_interface": {"4 Å": 0.08, "7 Å": 0.05, "10 Å": 0.02, "13 Å": -0.03, "15 Å": -0.06}}}, "run_times": ["search of the defect's forms with the learned potential PET-MAD (326 atoms): 378 s on 16 vCPUs (AMD EPYC).", "relaxation with r²SCAN, 2 runs (326 to 327 atoms): 197 to 822 s each on 16 vCPUs (AMD EPYC, Intel Xeon).", "single point with r²SCAN, 4 runs (326 to 327 atoms): 277 to 1,386 s each on 32 vCPUs (AMD EPYC, Intel Xeon).", "relaxations with a learned potential, and not DFT (326 atoms): 12 s on one shared H100.", "single point with HSE06, 2 runs (326 to 327 atoms): 200 to 227 s each on one H200.", "single point with LAK, 2 runs (326 to 327 atoms): 797 to 1,686 s each on 32 vCPUs (AMD EPYC, Intel Xeon).", "single point with PBEsol, 2 runs (326 to 327 atoms): 460 to 501 s each on 32 vCPUs (AMD EPYC)."]}